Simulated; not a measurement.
{"material": "amorphous SiO₂/largely crystalline HfO₂ with an oxide layer of 50% Ca and 50% Sr", "family": "dipole layers between amorphous silica and largely crystalline hafnia", "design": {"dopant": "Sr", "codopant": "Ca", "share": 50}, "added_cations_1e14_per_cm2": {"Ca": 3.63, "Sr": 3.63}, "method": "Learned potentials made this structure. NEP89 quenched the two films, and PET-MAD relaxed them, and then, with every mass set to 25 u, melted the middle of the stack at 5000 K, held it at 3200 K for 4.5 ps, cooled it to 1400 K in 9 ps and then to 100 K, and relaxed it. r²SCAN at 500 eV (PAW, Γ point, dipole correction) then relaxed it for up to 12 steps, towards 0.12 eV/Å. Atoms tagged 0 stayed where the potentials put them, and those tagged 2 moved as one body. The undoped stacks' and crystalline oxides' values were calculated beforehand in the DFT code, with the same PAW files. A threshold shift is the vacuum step of a blank, which is the same stack with a layer of HfO₂, less this stack's.", "check_against_measurements": "This method missed its check: for six elements, differences between mean shifts were 0.32 V off, where 0.25 was allowed and predicting no change gives 0.44. That supports a large change's direction, and not its size. The other quantities are unchecked. No measured shift was compared for Ca. Measured with Sr alone, in other stacks: the most negative of five caps of unknown dose (Kirsch et al., Applied Physics Letters, 2008), whose shifts were 0.25 to 0.6 V in size (Sivasubramani et al., VLSI Symposium 2007).", "limits": "There is no silicon channel, gate metal or fixed charge, and the layer was put at the interface by hand. The potentials have no explicit long-range electrostatics. PET-MAD's energies favour large dipoles more than r²SCAN's do, so it probably exaggerates differences between layers. The slab's free faces can set its gap. The melt's height is fixed by an assumed volume for each oxide, which the added thickness mostly repeats.", "note": "This is one small glass. Its step scatters from glass to glass by 0.6 to 1.2 V, depending on the layer, so only the mean of many is a prediction. A state's shares are as the DFT code divides it among the atoms, and another division would give other shares.", "zero_of_the_shifts": "The blank only adds HfO₂ to HfO₂, which should shift nothing, yet its vacuum step lies 0.26 ± 0.05 V from that of the stack with no layer, for an unknown cause. So the zero of these shifts is unsure by about that much, and those from the blank were mostly more negative than the measured ones.", "threshold_shift_of_all_cells_V": {"mean": -1.178, "standard_error": 0.075, "cells": 127, "mean_from_the_stack_with_no_layer": -0.917}, "r2SCAN": {"vacuum_step_hafnia_less_silica_eV": 0.145, "slab_gap_eV": 3.59, "highest_filled_state_shares": {"Si": 0.0, "O": 0.94, "Hf": 0.02, "Ca": 0.03, "Sr": 0.01}, "lowest_empty_state_shares": {"Si": 0.09, "O": 0.62, "Hf": 0.02, "Ca": 0.09, "Sr": 0.17}, "threshold_shift_V": -1.986, "largest_force_left_eV_per_angstrom": 0.088, "dopants": {"Ca": {"effective_coordination_number": 4.83, "oxygen_bond_angstrom": 2.366, "share_of_its_oxygens_on_Si": 0.69, "share_of_its_oxygens_on_Hf": 0.5}, "Sr": {"effective_coordination_number": 5.24, "oxygen_bond_angstrom": 2.521, "share_of_its_oxygens_on_Si": 0.81, "share_of_its_oxygens_on_Hf": 0.31}}, "Si_O_Si_bridges": 40, "oxygens_on_one_Si": 16, "O_O_bonds": 0}, "structure_from_the_learned_potentials": {"cell_angstrom": [10.5, 10.5, 29.0], "elements": "Si O O O O Si Si O O O Si O Si O O Si Si O Si Si O O O O O O O Si O O Si O O O O O O O Si O Si Si O O Si O Si O O O O Si O O O O Si O O O Si O O Si O O Si O O Si Si Si O O O O Hf O O Hf Hf O O O O O Hf O O O O O Hf O O O Hf O O O O O O Hf O O Hf Hf Hf O O O O O Hf O O Hf Hf Hf O O Hf O O Hf O O O O Hf Hf O O Hf O Hf O Hf Hf O Hf Hf O O Ca Sr O O Ca Ca O Ca Sr O Sr O Sr O O", "tags": "1111101001001000110101010100110100111100100110101001001000011110010110111121112112111211121211222122111121221212211111122222212121221122221222221111111111111111", "positions_angstrom": [[9.869, 2.646, 12.225], [7.526, 9.245, 12.678], [4.511, 0.124, 11.489], [6.907, 1.145, 15.415], [1.677, 3.416, 19.176], [1.683, 9.349, 6.021], [9.176, 6.869, 9.708], [3.358, 4.165, 8.616], [4.925, 0.256, 5.778], [8.433, 8.146, 10.348], [9.61, 0.079, 6.205], [5.833, 0.377, 8.245], [5.075, 4.937, 15.292], [0.012, 7.313, 8.897], [5.95, 8.423, 5.449], [5.747, 9.278, 8.515], [7.783, 1.81, 10.063], [8.021, 3.529, 16.366], [7.364, 8.308, 6.293], [4.704, 1.686, 11.049], [2.105, 6.207, 7.864], [3.599, 8.107, 11.507], [8.967, 1.576, 6.027], [0.418, 1.602, 11.534], [4.511, 8.769, 7.57], [5.538, 8.626, 9.951], [7.072, 8.589, 7.876], [4.584, 9.181, 5.975], [8.07, 0.252, 10.438], [6.358, 5.934, 15.362], [1.116, 0.447, 8.326], [4.292, 5.309, 13.918], [8.209, 4.13, 6.717], [3.106, 8.949, 5.298], [0.215, 4.037, 12.338], [5.765, 6.544, 11.577], [6.196, 2.111, 10.42], [3.946, 9.367, 13.744], [8.014, 2.541, 6.949], [8.266, 6.064, 8.617], [6.731, 2.585, 16.096], [0.682, 6.831, 7.492], [0.907, 7.991, 6.414], [1.956, 10.039, 12.279], [8.392, 9.41, 11.343], [1.533, 2.036, 8.311], [0.732, 0.051, 11.336], [8.243, 2.182, 8.521], [1.655, 5.31, 10.442], [2.145, 10.183, 7.332], [6.48, 2.259, 6.541], [3.531, 9.551, 12.216], [10.131, 0.107, 7.762], [10.202, 5.732, 6.836], [9.356, 2.156, 13.653], [7.892, 6.78, 6.124], [8.597, 5.654, 7.068], [3.987, 2.076, 7.351], [8.492, 9.428, 5.885], [9.641, 5.93, 10.944], [0.556, 5.518, 11.68], [4.534, 2.546, 12.371], [8.59, 2.772, 11.144], [5.31, 1.259, 6.982], [0.48, 10.253, 5.327], [3.564, 1.927, 9.936], [3.064, 2.584, 8.549], [1.163, 10.309, 9.811], [9.966, 9.668, 11.901], [2.675, 5.5, 9.184], [4.765, 7.344, 10.63], [2.478, 1.243, 16.631], [3.398, 10.42, 16.402], [5.725, 3.39, 15.035], [2.048, 9.401, 21.889], [8.893, 0.111, 17.972], [7.241, 9.351, 18.377], [7.246, 8.0, 19.85], [9.047, 9.401, 21.887], [3.965, 9.348, 18.17], [1.94, 7.142, 19.518], [3.798, 9.075, 23.701], [3.786, 5.524, 20.053], [3.815, 7.994, 19.731], [2.057, 8.627, 17.96], [2.044, 1.429, 21.687], [0.341, 4.539, 18.228], [0.23, 5.66, 20.034], [7.3, 2.672, 19.832], [5.547, 4.15, 21.887], [5.606, 5.116, 18.303], [9.048, 4.153, 21.891], [5.507, 6.741, 19.558], [5.642, 0.094, 18.066], [3.797, 1.382, 23.642], [0.296, 6.634, 23.652], [3.799, 0.014, 22.171], [8.967, 5.499, 18.088], [7.298, 6.633, 23.647], [2.048, 4.153, 21.886], [4.1, 2.828, 19.859], [7.294, 0.163, 20.042], [3.73, 0.204, 19.826], [5.577, 1.566, 19.485], [0.3, 3.823, 23.7], [0.099, 8.134, 19.363], [5.547, 7.929, 23.277], [0.296, 0.016, 22.172], [7.426, 4.111, 18.473], [7.296, 3.823, 23.702], [0.367, 4.268, 16.247], [0.296, 9.077, 23.7], [9.045, 1.429, 21.69], [1.202, 0.857, 17.602], [3.633, 4.242, 18.423], [8.652, 8.075, 17.593], [0.355, 0.614, 20.074], [9.024, 1.344, 19.567], [9.002, 6.934, 19.561], [9.047, 7.929, 23.278], [9.048, 6.68, 21.693], [3.799, 6.633, 23.649], [5.547, 2.678, 23.277], [5.545, 1.428, 21.691], [0.297, 1.383, 23.644], [2.138, 1.545, 19.515], [7.296, 9.074, 23.702], [2.078, 5.72, 18.105], [5.545, 6.676, 21.694], [0.278, 7.566, 15.972], [9.047, 2.678, 23.276], [2.046, 7.93, 23.281], [9.521, 2.951, 18.506], [7.348, 5.478, 20.069], [0.298, 5.268, 22.178], [5.548, 9.4, 21.885], [3.798, 5.267, 22.176], [7.298, 1.382, 23.648], [0.033, 9.064, 17.239], [7.298, 5.265, 22.175], [2.046, 6.68, 21.696], [2.047, 2.678, 23.273], [7.299, 0.016, 22.174], [3.797, 3.824, 23.701], [6.078, 2.633, 17.609], [2.106, 4.437, 14.81], [8.922, 5.985, 15.78], [3.306, 2.181, 17.671], [3.881, 4.686, 16.368], [8.515, 0.138, 14.207], [10.087, 2.071, 16.087], [5.552, 8.07, 17.868], [1.017, 8.477, 14.128], [6.055, 4.316, 12.371], [3.969, 6.38, 9.626], [4.483, 1.158, 14.447], [0.967, 6.453, 12.907], [5.612, 7.624, 13.736], [10.271, 10.127, 15.47], [2.155, 2.04, 15.265]]}, "structure_after_r2SCAN": {"cell_angstrom": [10.5, 10.5, 29.0], "elements": "Si O O O O Si Si O O O Si O Si O O Si Si O Si Si O O O O O O O Si O O Si O O O O O O O Si O Si Si O O Si O Si O O O O Si O O O O Si O O O Si O O Si O O Si O O Si Si Si O O O O Hf O O Hf Hf O O O O O Hf O O O O O Hf O O O Hf O O O O O O Hf O O Hf Hf Hf O O O O O Hf O O Hf Hf Hf O O Hf O O Hf O O O O Hf Hf O O Hf O Hf O Hf Hf O Hf Hf O O Ca Sr O O Ca Ca O Ca Sr O Sr O Sr O O", "tags": "1111101001001000110101010100110100111100100110101001001000011110010110111121112112111211121211222122111121221212211111122222212121221122221222221111111111111111", "positions_angstrom": [[9.97, 2.641, 12.149], [7.656, 9.307, 12.688], [4.642, 0.228, 11.566], [7.279, 1.288, 15.262], [2.129, 3.725, 18.923], [1.683, 9.349, 6.021], [9.173, 6.891, 9.709], [3.358, 4.165, 8.616], [4.925, 0.256, 5.778], [8.459, 8.19, 10.328], [9.61, 0.079, 6.205], [5.833, 0.377, 8.245], [5.517, 5.073, 15.038], [0.012, 7.313, 8.897], [5.95, 8.423, 5.449], [5.747, 9.278, 8.515], [7.817, 1.813, 10.055], [8.474, 3.698, 16.058], [7.364, 8.308, 6.293], [4.753, 1.773, 11.015], [2.105, 6.207, 7.864], [3.709, 8.147, 11.535], [8.967, 1.576, 6.027], [0.518, 1.653, 11.373], [4.511, 8.769, 7.57], [5.528, 8.684, 9.952], [7.072, 8.589, 7.876], [4.584, 9.181, 5.975], [8.095, 0.262, 10.408], [6.812, 6.054, 15.052], [1.116, 0.447, 8.326], [4.675, 5.448, 13.698], [8.209, 4.13, 6.717], [3.106, 8.949, 5.298], [0.227, 4.067, 12.265], [5.934, 6.601, 11.425], [6.238, 2.144, 10.352], [4.004, 9.388, 13.739], [8.014, 2.541, 6.949], [8.266, 6.064, 8.617], [7.159, 2.773, 15.858], [0.682, 6.831, 7.492], [0.907, 7.991, 6.414], [2.072, 10.102, 12.203], [8.478, 9.456, 11.326], [1.533, 2.036, 8.311], [0.825, 0.085, 11.289], [8.243, 2.182, 8.521], [1.638, 5.32, 10.411], [2.145, 10.183, 7.332], [6.48, 2.259, 6.541], [3.638, 9.613, 12.208], [10.131, 0.107, 7.762], [10.202, 5.732, 6.836], [9.571, 2.1, 13.578], [7.892, 6.78, 6.124], [8.597, 5.654, 7.068], [3.987, 2.076, 7.351], [8.492, 9.428, 5.885], [9.634, 5.974, 10.961], [0.571, 5.55, 11.663], [4.625, 2.729, 12.263], [8.635, 2.769, 11.126], [5.31, 1.259, 6.982], [0.48, 10.253, 5.327], [3.582, 1.895, 9.916], [3.064, 2.584, 8.549], [1.223, 10.256, 9.77], [10.05, 9.727, 11.834], [2.675, 5.5, 9.184], [4.81, 7.357, 10.606], [2.941, 1.503, 16.396], [3.886, 10.696, 16.205], [6.143, 3.524, 14.756], [2.536, 9.741, 21.617], [9.352, 0.477, 17.669], [7.718, 9.678, 18.15], [7.725, 8.319, 19.612], [9.534, 9.741, 21.615], [4.454, 9.648, 17.956], [2.447, 7.414, 19.261], [4.286, 9.415, 23.429], [4.248, 5.854, 19.779], [4.32, 8.303, 19.492], [2.557, 8.897, 17.73], [2.532, 1.768, 21.415], [0.819, 4.851, 17.944], [0.703, 5.967, 19.742], [7.774, 3.001, 19.559], [6.035, 4.489, 21.615], [6.081, 5.426, 18.05], [9.536, 4.493, 21.618], [6.001, 7.055, 19.292], [6.112, 0.409, 17.843], [4.285, 1.722, 23.369], [0.784, 6.974, 23.38], [4.287, 0.354, 21.899], [9.437, 5.8, 17.751], [7.785, 6.973, 23.375], [2.536, 4.493, 21.614], [4.559, 3.134, 19.606], [7.794, 0.492, 19.778], [4.2, 0.525, 19.575], [6.049, 1.888, 19.244], [0.788, 4.163, 23.428], [0.589, 8.432, 19.141], [6.035, 8.268, 23.005], [0.784, 0.356, 21.9], [7.902, 4.416, 18.187], [7.784, 4.163, 23.43], [0.837, 4.442, 15.976], [0.784, 9.416, 23.428], [9.533, 1.769, 21.418], [1.66, 1.116, 17.346], [4.1, 4.538, 18.177], [9.124, 8.407, 17.396], [0.823, 0.933, 19.802], [9.5, 1.675, 19.304], [9.471, 7.232, 19.274], [9.534, 8.269, 23.006], [9.536, 7.02, 21.421], [4.286, 6.973, 23.377], [6.034, 3.017, 23.005], [6.033, 1.768, 21.419], [0.785, 1.723, 23.372], [2.605, 1.864, 19.27], [7.783, 9.414, 23.43], [2.565, 6.01, 17.818], [6.033, 7.016, 21.422], [0.752, 7.704, 15.931], [9.535, 3.018, 23.004], [2.534, 8.27, 23.009], [9.986, 3.275, 18.242], [7.856, 5.791, 19.775], [0.785, 5.608, 21.906], [6.036, 9.739, 21.613], [4.286, 5.606, 21.904], [7.786, 1.722, 23.376], [0.524, 9.302, 17.082], [7.786, 5.605, 21.903], [2.534, 7.02, 21.424], [2.535, 3.018, 23.001], [7.786, 0.356, 21.902], [4.285, 4.164, 23.429], [6.509, 2.942, 17.357], [2.589, 4.507, 14.578], [9.485, 6.073, 15.374], [3.74, 2.486, 17.41], [4.35, 4.887, 16.132], [8.876, 0.092, 14.233], [10.483, 2.256, 15.94], [6.05, 8.381, 17.607], [1.566, 8.567, 14.155], [6.314, 4.384, 12.153], [3.952, 6.399, 9.643], [4.925, 1.22, 14.245], [1.025, 6.467, 12.883], [5.858, 7.74, 13.607], [10.791, 10.23, 15.254], [2.646, 2.224, 14.986]]}, "run_times": ["melt and quench of 2 cells with the learned potential PET-MAD, 64 runs (160 atoms): 1,929 to 5,325 s each on 4 vCPUs (AMD EPYC, Intel Xeon).", "r²SCAN relaxation, 127 runs (160 atoms): 106 to 887 s each on 16 vCPUs (AMD EPYC, Intel Xeon).", "HSE06 single point, 4 runs (160 atoms): 398 to 723 s each on 16 vCPUs (AMD EPYC, Intel Xeon)."]}